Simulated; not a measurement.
{"formula": "Ce15B8N25", "space_group": "R-3c", "property": "a calculation that gave no result", "of": "an insulator's band gap by Slater's half-occupation idea, a semilocal stand-in for GW", "method": {"name": "the DFT-1/2 method, starting from the crystal as relaxed in r²SCAN", "program": "VASP 6.6.1", "in_general": "Ferreira, Marques and Teles's method (2008) adds to PBEsol the change in an atom's potential on losing half an electron, cut off to give the widest gap. It is self-consistent, without spin–orbit coupling. Against Tran and Blaha's measured gaps (2017), ours average 0.3 eV too wide for 32 semiconductors (at worst 1.0), and too narrow for five wide-gap oxides (0.5), seven wide-gap halides (1.0), and copper(I) oxide and halides (0.9). Quantum ESPRESSO 7.5's atomic code gives that change in the potential, and VASP the levels. Our own scripts trim the change, add it to the PAW data, choose the shells and radii, and find the band edges."}, "notes": ["Its times may leave out other runs that it had begun."], "structure": {"cell": {"a": 14.226, "c": 20.911}, "sites": [["Ce", "18e", 0.1501, 0, 0.25], ["Ce", "36f", 0.0019, 0.2612, 0.8376], ["Ce", "36f", 0.0182, 0.1605, 0.0705], ["B", "12c", 0, 0, 0.1653], ["B", "36f", 0.0257, 0.4637, 0.6266], ["N", "6b", 0, 0, 0], ["N", "36f", -0.0006, 0.2074, 0.9541], ["N", "36f", 0.0083, 0.4834, 0.4218], ["N", "36f", 0.0191, 0.1096, 0.8328], ["N", "36f", 0.0488, 0.4549, 0.8216]], "relaxed_in": "r²SCAN", "starting_structure": "a measured one from the Crystallography Open Database"}, "notes_on_the_results": {"notes": ["It was stopped before it finished."]}, "run_times": {"this_calculation": ["VASP, PBEsol-1/2 ground state and band-edge search, with the coarser runs that choose the correction, unfinished (96 atoms, 3×3×3 k-mesh, spin-polarised): 20 h on 60 vCPUs (AMD EPYC)."]}}